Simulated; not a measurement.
{"fragment": "W", "formula": "W", "covered_by": "I*, 6 in the cell, or 4.8 a nm²", "face": "tetragonal WSi₂(112)", "about": "Part of a network of reactions for the thermal atomic layer deposition of WSi2 on itself. The slab was cut from the crystal at rev-vdW-DF2's lattice (a = 3.226, c = 7.858 Å), and is 8.4 Å thick, with its lowest 57% of atoms held and Si outermost. In rev-vdW-DF2 it had the lowest surface energy of 19 endings of 9 low-index faces that aren't polar, each in its smallest cell, at chemical potentials midway between those of the film's equilibria with its two neighbouring solids. In rev-vdW-DF2's tests of this slab with Cl, CO and an adatom, a finer k-mesh than the energies' moved an energy of adsorption by up to 0.005 eV (0.3%), a wider cell (where the site was the same) by 0.04 eV (2.4%), and more held layers by 0.09 eV (5.5%), where the percentages are of those energies' mean size. Its outer atoms shift off their symmetric places, in patterns that lie within 0.02 eV a cell of one another. The film is taken to be this form of the crystal, though it may grow in another, or be amorphous.", "method": "Plane-wave PAW DFT in our DFT code. rev-vdW-DF2 made the structures and vibrations, from starts that learned potentials proposed, and r²SCAN+rVV10, optB88-vdW and RPBE are single points on those structures. optB88-vdW is close kin to rev-vdW-DF2, so their agreement shows little. RPBE has no dispersion, so it binds large fragments too weakly, to the slab and to each other. A star marks what is adsorbed. Energies are electronic, with no zero-point energy unless they say so. PET-MAD ran with D3 dispersion. The slab is W24Si60, with its lowest 48 atoms held, in a cell of 1.24 nm² by 25 Å, with a dipole correction. Its k-mesh is 2×2 shifted for structures and 3×3 for energies, which are extrapolated from a Gaussian smearing of 0.2 eV. Each energy had a search for lower electronic states. rev-vdW-DF2's also tested for a magnet, and the other methods have spin only where it found one. In a bond or a structure the slab's atoms are marked (s) and the layer's (l), and z is from the slab's highest atom under the layer alone. Atoms count as bonded within 1.22 times the sum of their covalent radii plus 0.1 Å, and hollows of different stacking aren't told apart. Wavenumbers are with the slab held still, so by the reduced mass the stretch of a bond to one of its atoms is too low, by up to about half where that atom is much the lighter. The layer is held still too, so the stretch of a heavy atom's bond to one of its light atoms can be several times too low. The layer's copies are spectators, and whatever the equation names is added to them. Every structure has that same count, which stay whole on the slab but are arranged anew, and its energy is taken against the layer alone, as its own search arranged it, which needn't be the lowest way. What is added can squeeze the spectators into the rest of a small cell, which can cost more than on a wide face at this coverage. Only a metal atom that is added, bare or in a complex, may bond to spectators, and not if one of its ligands is their like. Any other bond to one counts as another species, and so as another step. Whether such a layer would form, or last at a process's temperature, isn't tested here.", "the_layer_alone_in_rev-vdW-DF2": {"copies_by_their_bonds": {"I to 1 Si": 6}}, "known_errors": ["Against 9 binding energies of H, O and small molecules on Ru, Rh and Ir, derived from measurements, the mean absolute error was 0.33 eV (29% of the mean size) in rev-vdW-DF2, 0.49 (43%) in r²SCAN+rVV10, 0.33 (29%) in optB88-vdW and 0.29 (25%) in RPBE. In rev-vdW-DF2, all of them were too strong. RPBE's error is mostly that of NH₃ and two alkanes, which it binds too weakly or not at all. In rev-vdW-DF2, 7 differences between them of over 0.2 eV (0.61 on average) were 25% off, and 100% had the right sign. So rev-vdW-DF2 missed our pass mark (0.2 eV and 25%, with differences under 50% off and 85% right in sign). Trends between faces are barely tested. No measured case had a halogen, a precursor or a large ligand, or was on Mo or a compound.", "That check is of clean faces. Among spectators only two values were checked, water's binding among O on Ru and CO's barrier to burning among O on Rh (with 0.44 of a layer, against the measured 0.5), and the mean absolute error was 0.18 eV (20% of the mean size) in rev-vdW-DF2, 0.33 (37%) in r²SCAN+rVV10, 0.18 (21%) in optB88-vdW and 0.27 (30%) in RPBE. These are too few for a pass.", "A lower arrangement may exist. A fragment that is no step's reactant has seldom had such a start.", "Of 161 random states and tops on covered faces, a search twice as long from another seed found one lower by over 0.1 eV for 29 (18%), by 1.12 eV at most, and only a higher one for 25. It found one for 1 of the 2 that had none.", "In 14 random cases with no spin in the narrower cells, VASP's r²SCAN+rVV10 gave the saddles' heights over their two ends within 0.008 eV of this program's on average (1.0% of their mean size), and 0.04 eV at worst."], "search": "The learned potential PET-MAD relaxed 62 starts, and then 32 changes to the lowest. Some were set aside, as a spectator rose out of contact with the slab (15 starts); one of the slab's atoms left its site (5 starts). Another learned potential relaxed the lowest again. DFT relaxed 5 of the proposed structures.", "reaction": "W(solid) → W*", "its_energy_eV": {"covered": {"rev-vdW-DF2": 0.34, "r²SCAN+rVV10": 0.22, "optB88-vdW": 0.4, "RPBE": 0.35, "range": "0.18 eV, 55% of their mean size (0.18 eV without RPBE)", "signs": "agree"}, "clean": {"rev-vdW-DF2": 1.45, "r²SCAN+rVV10": 1.53, "optB88-vdW": 1.44, "RPBE": 1.31}}, "rise_from_the_clean_face_eV": {"rev-vdW-DF2": -1.11, "r²SCAN+rVV10": -1.3, "optB88-vdW": -1.04, "RPBE": -0.96, "range": "0.34 eV, 31% of their mean size (0.26 eV without RPBE)", "signs": "agree"}, "in_rev-vdW-DF2": {"bonded": "W to 5 Si and 2 W; W to a spectator's I (×2)", "bonded_on_the_clean_face": "W to 5 Si and 2 W", "bonds_to_the_slab_Å": {"W1–Si(s)": [2.51, 2.51, 2.51, 2.53, 2.53], "W1–W(s)": [3.25, 3.25]}, "bader_charge_e": 0.27, "work_function_eV": {"the_layer_alone": 5.3, "with_it": 5.12}, "wavenumbers_cm-1": "138 144 176", "to_the_nearest_spectators_Å": ["W1–I(l) 2.86", "W1–I(l) 2.87", "W1–I(l) 4.68"], "structure_Å": "W1 0.00 0.00 0.60; Si(s) 0.04 0.05 -1.91; W(s) -0.75 2.50 -1.33; W(s) 2.51 -0.72 -1.33; Si(s) 1.60 1.62 -0.50; Si(s) -1.58 -1.58 -0.59; Si(s) -2.27 0.85 -0.06; Si(s) 0.87 -2.26 -0.06; I(l) 0.91 -1.87 2.57; I(l) -1.88 0.90 2.57; I(l) 4.16 1.02 2.49"}, "run_times": ["a search for a fragment's layers with the learned potential PET-MAD (102 atoms): 2,948 s on 16 vCPUs (AMD EPYC).", "anneals by molecular dynamics, and relaxations with a learned potential, and not DFT (90 atoms): 122 s on one shared H100.", "relaxations with a learned potential, and not DFT, 2 runs (90 to 91 atoms): 1 s each on one shared H100.", "rev-vdW-DF2 relaxation of a slab in our DFT code, 9 runs (90 to 91 atoms): 98 to 351 s each on 16 vCPUs (AMD EPYC, Intel Xeon).", "rev-vdW-DF2 single point on a slab in our DFT code, with a search for lower electronic states, 3 runs (90 to 91 atoms): 49 to 382 s each on 16 vCPUs (AMD EPYC, Intel Xeon).", "a search for a fragment's poses with the learned potential PET-MAD (85 atoms): 84 s on 16 vCPUs (AMD EPYC).", "a search for a fragment's poses among spectators with the learned potential PET-MAD (91 atoms): 310 s on 16 vCPUs (Intel Xeon).", "r²SCAN+rVV10 single point on a slab in our DFT code, with a search for lower electronic states, 2 runs (90 to 91 atoms): 130 to 179 s each on 16 vCPUs (AMD EPYC).", "optB88-vdW single point on a slab in our DFT code, with a search for lower electronic states, 2 runs (90 to 91 atoms): 36 to 52 s each on 16 vCPUs (AMD EPYC).", "RPBE single point on a slab in our DFT code, with a search for lower electronic states, 2 runs (90 to 91 atoms): 32 to 42 s each on 16 vCPUs (AMD EPYC).", "rev-vdW-DF2 force constants of an adsorbate by finite differences in our DFT code (91 atoms): 312 s on 16 vCPUs (Intel Xeon)."]}